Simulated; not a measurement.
{"series": "dissociative adsorption, as the site's atoms change (reaction: SiH₃Cl(g) → SiH₂Cl* + H*; crystal: Si; face: (001)-2×1; cover of the other sites: H; site: the two atoms of one dimer)", "what_changes": "the site's atoms", "about": "These values are gathered from the members' own records, and the series may have further members that aren't given here. A pair of members is compared in the methods that have both. The methods disagree on it if two put it in opposite orders, each by more than any stated margin, and it's otherwise too close to tell if one is within that margin. Signs are counted likewise. A percentage is null where the mean size is within the margin. Agreement between methods doesn't show that they're right.", "quantities": [{"quantity": "the barrier from the lowest earlier minimum on the surface to the saddle, in eV", "methods_and_checks": [{"for": ["at the two atoms of one dimer (bare Ge and bare Ge)"], "about": "Plane-wave PAW DFT on slabs in the DFT code, with no zero-point terms. A learned potential proposed the structures, r²SCAN+rVV10 converged them, and any other method is a single point on those. This sort of step missed our check against measurements. Against 3 measured activation energies of hydrides' and HCl's sticking on Si(001) and Ge(001), with zero-point terms added and the lowest of our mechanisms for each, r²SCAN+rVV10 was off by 0.33 eV on average (98% of their mean size), and too low in each. On the same structures the error was 0.26 eV (77%) in HSE06-D3(BJ), 0.21 eV (62%) in rev-vdW-DF2, 0.19 eV (57%) in RPBE. An apparent activation energy of sticking is only a rough measure of the saddle's energy from the gas. RPBE has no dispersion term, so can put a state that dispersion binds, as it does a large adsorbed molecule, far too high. The methods' agreement is therefore also counted without it."}, {"for": ["at the two atoms of one dimer (bare Si and bare Ge)", "at the two atoms of one dimer (bare Si and bare Si)"], "about": "Plane-wave PAW DFT on slabs in the DFT code, with no zero-point terms. A learned potential proposed the structures, r²SCAN+rVV10 converged them, and any other method is a single point on those. This sort of step missed our check against measurements. Against 3 measured activation energies of hydrides' and HCl's sticking on Si(001) and Ge(001), with zero-point terms added and the lowest of our mechanisms for each, r²SCAN+rVV10 was off by 0.33 eV on average (98% of their mean size), and too low in each. On the same structures the error was 0.26 eV (77%) in HSE06-D3(BJ), 0.21 eV (62%) in rev-vdW-DF2, 0.19 eV (57%) in RPBE. An apparent activation energy of sticking is only a rough measure of the saddle's energy from the gas. RPBE has no dispersion term, so can put a state that dispersion binds, as it does a large adsorbed molecule, far too high. The methods' agreement is therefore also counted without it. A value “on a cluster” is a hybrid's on the slab, corrected to the named method on a cluster that is cut from it, and so isn't independent of that hybrid's."}], "members": [{"member": "at the two atoms of one dimer (bare Ge and bare Ge)", "r²SCAN+rVV10": 0.34, "HSE06-D3(BJ)": 0.38, "rev-vdW-DF2": 0.47, "RPBE": 0.51, "ωB97M-V": 0.52}, {"member": "at the two atoms of one dimer (bare Si and bare Ge)", "r²SCAN+rVV10": 0.14, "CCSD(T) on a cluster": 0.25, "HSE06-D3(BJ)": 0.19, "rev-vdW-DF2": 0.25, "RPBE": 0.28, "ωB97M-V": 0.28}, {"member": "at the two atoms of one dimer (bare Si and bare Si)", "r²SCAN+rVV10": 0.04, "CCSD(T) on a cluster": 0.13, "HSE06-D3(BJ)": 0.06, "rev-vdW-DF2": 0.1, "RPBE": 0.12, "ωB97M-V on a cluster": 0.13}], "agreement": {"margin": 0.03, "all methods but RPBE and CCSD(T) on a cluster and ωB97M-V on a cluster": {"on_each_member's_sign": {"agree": 3, "disagree": 0}, "on_each_pair's_order": {"agree": 3, "disagree": 0}}, "all methods": {"on_each_member's_sign": {"agree": 3, "disagree": 0}, "on_each_pair's_order": {"agree": 3, "disagree": 0}}, "HSE06-D3(BJ) against r²SCAN+rVV10": {"on_each_member's_sign": {"agree": 3, "disagree": 0}, "on_each_pair's_order": {"agree": 3, "disagree": 0}, "mean_difference": 0.0367, "mean_absolute_difference_as_percent_of_the_mean_size": 21.2, "mean_absolute_difference_in_changes_between_members_as_percent_of_their_mean_size": 10.0}, "rev-vdW-DF2 against r²SCAN+rVV10": {"on_each_member's_sign": {"agree": 3, "disagree": 0}, "on_each_pair's_order": {"agree": 3, "disagree": 0}, "mean_difference": 0.1, "mean_absolute_difference_as_percent_of_the_mean_size": 57.7, "mean_absolute_difference_in_changes_between_members_as_percent_of_their_mean_size": 23.3}, "ωB97M-V against r²SCAN+rVV10": {"on_each_member's_sign": {"agree": 2, "disagree": 0}, "on_each_pair's_order": {"agree": 1, "disagree": 0}, "mean_difference": 0.16, "mean_absolute_difference_as_percent_of_the_mean_size": 66.7, "mean_absolute_difference_in_changes_between_members_as_percent_of_their_mean_size": 20.0}, "RPBE against r²SCAN+rVV10": {"on_each_member's_sign": {"agree": 3, "disagree": 0}, "on_each_pair's_order": {"agree": 3, "disagree": 0}, "mean_difference": 0.13, "mean_absolute_difference_as_percent_of_the_mean_size": 75.0, "mean_absolute_difference_in_changes_between_members_as_percent_of_their_mean_size": 30.0}, "CCSD(T) on a cluster against r²SCAN+rVV10": {"on_each_member's_sign": {"agree": 2, "disagree": 0}, "on_each_pair's_order": {"agree": 1, "disagree": 0}, "mean_difference": 0.1, "mean_absolute_difference_as_percent_of_the_mean_size": 111.1, "mean_absolute_difference_in_changes_between_members_as_percent_of_their_mean_size": 20.0}}}, {"quantity": "the largest rise on the whole way from the reactants to the products, any desorption included, in eV", "methods_and_checks": [{"for": ["at the two atoms of one dimer (bare Ge and bare Ge)"], "about": "Plane-wave PAW DFT on slabs in the DFT code, with no zero-point terms. A learned potential proposed the structures, r²SCAN+rVV10 converged them, and any other method is a single point on those. This sort of step missed our check against measurements. Against 3 measured activation energies of hydrides' and HCl's sticking on Si(001) and Ge(001), with zero-point terms added and the lowest of our mechanisms for each, r²SCAN+rVV10 was off by 0.33 eV on average (98% of their mean size), and too low in each. On the same structures the error was 0.26 eV (77%) in HSE06-D3(BJ), 0.21 eV (62%) in rev-vdW-DF2, 0.19 eV (57%) in RPBE. An apparent activation energy of sticking is only a rough measure of the saddle's energy from the gas. RPBE has no dispersion term, so can put a state that dispersion binds, as it does a large adsorbed molecule, far too high. The methods' agreement is therefore also counted without it."}, {"for": ["at the two atoms of one dimer (bare Si and bare Ge)", "at the two atoms of one dimer (bare Si and bare Si)"], "about": "Plane-wave PAW DFT on slabs in the DFT code, with no zero-point terms. A learned potential proposed the structures, r²SCAN+rVV10 converged them, and any other method is a single point on those. This sort of step missed our check against measurements. Against 3 measured activation energies of hydrides' and HCl's sticking on Si(001) and Ge(001), with zero-point terms added and the lowest of our mechanisms for each, r²SCAN+rVV10 was off by 0.33 eV on average (98% of their mean size), and too low in each. On the same structures the error was 0.26 eV (77%) in HSE06-D3(BJ), 0.21 eV (62%) in rev-vdW-DF2, 0.19 eV (57%) in RPBE. An apparent activation energy of sticking is only a rough measure of the saddle's energy from the gas. RPBE has no dispersion term, so can put a state that dispersion binds, as it does a large adsorbed molecule, far too high. The methods' agreement is therefore also counted without it. A value “on a cluster” is a hybrid's on the slab, corrected to the named method on a cluster that is cut from it, and so isn't independent of that hybrid's."}], "members": [{"member": "at the two atoms of one dimer (bare Ge and bare Ge)", "r²SCAN+rVV10": 0.34, "HSE06-D3(BJ)": 0.38, "rev-vdW-DF2": 0.47, "RPBE": 0.57, "ωB97M-V": 0.52}, {"member": "at the two atoms of one dimer (bare Si and bare Ge)", "r²SCAN+rVV10": 0.14, "CCSD(T) on a cluster": 0.25, "HSE06-D3(BJ)": 0.19, "rev-vdW-DF2": 0.25, "RPBE": 0.28, "ωB97M-V": 0.28}, {"member": "at the two atoms of one dimer (bare Si and bare Si)", "r²SCAN+rVV10": 0.04, "CCSD(T) on a cluster": 0.13, "HSE06-D3(BJ)": 0.06, "rev-vdW-DF2": 0.1, "RPBE": 0.12, "ωB97M-V on a cluster": 0.13}], "agreement": {"margin": 0.03, "all methods but RPBE and CCSD(T) on a cluster and ωB97M-V on a cluster": {"on_each_member's_sign": {"agree": 3, "disagree": 0}, "on_each_pair's_order": {"agree": 3, "disagree": 0}}, "all methods": {"on_each_member's_sign": {"agree": 3, "disagree": 0}, "on_each_pair's_order": {"agree": 3, "disagree": 0}}, "HSE06-D3(BJ) against r²SCAN+rVV10": {"on_each_member's_sign": {"agree": 3, "disagree": 0}, "on_each_pair's_order": {"agree": 3, "disagree": 0}, "mean_difference": 0.0367, "mean_absolute_difference_as_percent_of_the_mean_size": 21.2, "mean_absolute_difference_in_changes_between_members_as_percent_of_their_mean_size": 10.0}, "rev-vdW-DF2 against r²SCAN+rVV10": {"on_each_member's_sign": {"agree": 3, "disagree": 0}, "on_each_pair's_order": {"agree": 3, "disagree": 0}, "mean_difference": 0.1, "mean_absolute_difference_as_percent_of_the_mean_size": 57.7, "mean_absolute_difference_in_changes_between_members_as_percent_of_their_mean_size": 23.3}, "ωB97M-V against r²SCAN+rVV10": {"on_each_member's_sign": {"agree": 2, "disagree": 0}, "on_each_pair's_order": {"agree": 1, "disagree": 0}, "mean_difference": 0.16, "mean_absolute_difference_as_percent_of_the_mean_size": 66.7, "mean_absolute_difference_in_changes_between_members_as_percent_of_their_mean_size": 20.0}, "RPBE against r²SCAN+rVV10": {"on_each_member's_sign": {"agree": 3, "disagree": 0}, "on_each_pair's_order": {"agree": 3, "disagree": 0}, "mean_difference": 0.15, "mean_absolute_difference_as_percent_of_the_mean_size": 86.5, "mean_absolute_difference_in_changes_between_members_as_percent_of_their_mean_size": 50.0}, "CCSD(T) on a cluster against r²SCAN+rVV10": {"on_each_member's_sign": {"agree": 2, "disagree": 0}, "on_each_pair's_order": {"agree": 1, "disagree": 0}, "mean_difference": 0.1, "mean_absolute_difference_as_percent_of_the_mean_size": 111.1, "mean_absolute_difference_in_changes_between_members_as_percent_of_their_mean_size": 20.0}}}, {"quantity": "the saddle's energy from the gas, in eV", "methods_and_checks": [{"for": ["at the two atoms of one dimer (bare Ge and bare Ge)"], "about": "Plane-wave PAW DFT on slabs in the DFT code, with no zero-point terms. A learned potential proposed the structures, r²SCAN+rVV10 converged them, and any other method is a single point on those. This sort of step missed our check against measurements. Against 3 measured activation energies of hydrides' and HCl's sticking on Si(001) and Ge(001), with zero-point terms added and the lowest of our mechanisms for each, r²SCAN+rVV10 was off by 0.33 eV on average (98% of their mean size), and too low in each. On the same structures the error was 0.26 eV (77%) in HSE06-D3(BJ), 0.21 eV (62%) in rev-vdW-DF2, 0.19 eV (57%) in RPBE. An apparent activation energy of sticking is only a rough measure of the saddle's energy from the gas. RPBE has no dispersion term, so can put a state that dispersion binds, as it does a large adsorbed molecule, far too high. The methods' agreement is therefore also counted without it."}, {"for": ["at the two atoms of one dimer (bare Si and bare Ge)", "at the two atoms of one dimer (bare Si and bare Si)"], "about": "Plane-wave PAW DFT on slabs in the DFT code, with no zero-point terms. A learned potential proposed the structures, r²SCAN+rVV10 converged them, and any other method is a single point on those. This sort of step missed our check against measurements. Against 3 measured activation energies of hydrides' and HCl's sticking on Si(001) and Ge(001), with zero-point terms added and the lowest of our mechanisms for each, r²SCAN+rVV10 was off by 0.33 eV on average (98% of their mean size), and too low in each. On the same structures the error was 0.26 eV (77%) in HSE06-D3(BJ), 0.21 eV (62%) in rev-vdW-DF2, 0.19 eV (57%) in RPBE. An apparent activation energy of sticking is only a rough measure of the saddle's energy from the gas. RPBE has no dispersion term, so can put a state that dispersion binds, as it does a large adsorbed molecule, far too high. The methods' agreement is therefore also counted without it. A value “on a cluster” is a hybrid's on the slab, corrected to the named method on a cluster that is cut from it, and so isn't independent of that hybrid's."}], "members": [{"member": "at the two atoms of one dimer (bare Ge and bare Ge)", "r²SCAN+rVV10": -0.03, "HSE06-D3(BJ)": -0.1, "rev-vdW-DF2": 0.14, "RPBE": 0.57, "ωB97M-V": 0.1}, {"member": "at the two atoms of one dimer (bare Si and bare Ge)", "r²SCAN+rVV10": -0.31, "CCSD(T) on a cluster": -0.16, "HSE06-D3(BJ)": -0.38, "rev-vdW-DF2": -0.15, "RPBE": 0.29, "ωB97M-V": -0.21}, {"member": "at the two atoms of one dimer (bare Si and bare Si)", "r²SCAN+rVV10": -0.38, "CCSD(T) on a cluster": -0.21, "HSE06-D3(BJ)": -0.51, "rev-vdW-DF2": -0.28, "RPBE": 0.12, "ωB97M-V on a cluster": -0.33}], "agreement": {"margin": 0.03, "all methods but RPBE and CCSD(T) on a cluster and ωB97M-V on a cluster": {"on_each_member's_sign": {"agree": 2, "disagree": 1}, "on_each_pair's_order": {"agree": 3, "disagree": 0}}, "all methods": {"on_each_member's_sign": {"agree": 0, "disagree": 3}, "on_each_pair's_order": {"agree": 3, "disagree": 0}}, "HSE06-D3(BJ) against r²SCAN+rVV10": {"on_each_member's_sign": {"agree": 2, "disagree": 0, "too_close_to_tell": 1}, "on_each_pair's_order": {"agree": 3, "disagree": 0}, "mean_difference": -0.09, "mean_absolute_difference_as_percent_of_the_mean_size": 37.5, "mean_absolute_difference_in_changes_between_members_as_percent_of_their_mean_size": 17.1}, "rev-vdW-DF2 against r²SCAN+rVV10": {"on_each_member's_sign": {"agree": 2, "disagree": 0, "too_close_to_tell": 1}, "on_each_pair's_order": {"agree": 3, "disagree": 0}, "mean_difference": 0.143, "mean_absolute_difference_as_percent_of_the_mean_size": 59.7, "mean_absolute_difference_in_changes_between_members_as_percent_of_their_mean_size": 20.0}, "ωB97M-V against r²SCAN+rVV10": {"on_each_member's_sign": {"agree": 1, "disagree": 0, "too_close_to_tell": 1}, "on_each_pair's_order": {"agree": 1, "disagree": 0}, "mean_difference": 0.115, "mean_absolute_difference_as_percent_of_the_mean_size": 67.6, "mean_absolute_difference_in_changes_between_members_as_percent_of_their_mean_size": 10.7}, "RPBE against r²SCAN+rVV10": {"on_each_member's_sign": {"agree": 0, "disagree": 2, "too_close_to_tell": 1}, "on_each_pair's_order": {"agree": 3, "disagree": 0}, "mean_difference": 0.567, "mean_absolute_difference_as_percent_of_the_mean_size": 236.1, "mean_absolute_difference_in_changes_between_members_as_percent_of_their_mean_size": 28.6}, "CCSD(T) on a cluster against r²SCAN+rVV10": {"on_each_member's_sign": {"agree": 2, "disagree": 0}, "on_each_pair's_order": {"agree": 1, "disagree": 0}, "mean_difference": 0.16, "mean_absolute_difference_as_percent_of_the_mean_size": 46.4, "mean_absolute_difference_in_changes_between_members_as_percent_of_their_mean_size": 28.6}}}, {"quantity": "the adsorption energy, in eV", "methods_and_checks": [{"for": ["at the two atoms of one dimer (bare Ge and bare Ge)"], "about": "Plane-wave PAW DFT on slabs in the DFT code, with no zero-point terms. A learned potential proposed the structures, r²SCAN+rVV10 converged them, and any other method is a single point on those. This sort of step missed our check against measurements. Against 3 measured activation energies of hydrides' and HCl's sticking on Si(001) and Ge(001), with zero-point terms added and the lowest of our mechanisms for each, r²SCAN+rVV10 was off by 0.33 eV on average (98% of their mean size), and too low in each. On the same structures the error was 0.26 eV (77%) in HSE06-D3(BJ), 0.21 eV (62%) in rev-vdW-DF2, 0.19 eV (57%) in RPBE. An apparent activation energy of sticking is only a rough measure of the saddle's energy from the gas. RPBE has no dispersion term, so can put a state that dispersion binds, as it does a large adsorbed molecule, far too high. The methods' agreement is therefore also counted without it."}, {"for": ["at the two atoms of one dimer (bare Si and bare Ge)", "at the two atoms of one dimer (bare Si and bare Si)"], "about": "Plane-wave PAW DFT on slabs in the DFT code, with no zero-point terms. A learned potential proposed the structures, r²SCAN+rVV10 converged them, and any other method is a single point on those. This sort of step missed our check against measurements. Against 3 measured activation energies of hydrides' and HCl's sticking on Si(001) and Ge(001), with zero-point terms added and the lowest of our mechanisms for each, r²SCAN+rVV10 was off by 0.33 eV on average (98% of their mean size), and too low in each. On the same structures the error was 0.26 eV (77%) in HSE06-D3(BJ), 0.21 eV (62%) in rev-vdW-DF2, 0.19 eV (57%) in RPBE. An apparent activation energy of sticking is only a rough measure of the saddle's energy from the gas. RPBE has no dispersion term, so can put a state that dispersion binds, as it does a large adsorbed molecule, far too high. The methods' agreement is therefore also counted without it. A value “on a cluster” is a hybrid's on the slab, corrected to the named method on a cluster that is cut from it, and so isn't independent of that hybrid's."}], "members": [{"member": "at the two atoms of one dimer (bare Ge and bare Ge)", "r²SCAN+rVV10": -0.38, "HSE06-D3(BJ)": -0.48, "rev-vdW-DF2": -0.33, "RPBE": 0.06, "ωB97M-V": -0.42}, {"member": "at the two atoms of one dimer (bare Si and bare Ge)", "r²SCAN+rVV10": -0.45, "CCSD(T) on a cluster": -0.41, "HSE06-D3(BJ)": -0.57, "rev-vdW-DF2": -0.4, "RPBE": 0.01, "ωB97M-V": -0.5}, {"member": "at the two atoms of one dimer (bare Si and bare Si)", "r²SCAN+rVV10": -0.42, "CCSD(T) on a cluster": -0.34, "HSE06-D3(BJ)": -0.56, "rev-vdW-DF2": -0.39, "RPBE": 0.01, "ωB97M-V on a cluster": -0.46}], "agreement": {"margin": 0.03, "all methods but RPBE and CCSD(T) on a cluster and ωB97M-V on a cluster": {"on_each_member's_sign": {"agree": 3, "disagree": 0}, "on_each_pair's_order": {"agree": 2, "disagree": 0, "too_close_to_tell": 1}}, "all methods": {"on_each_member's_sign": {"agree": 0, "disagree": 1, "too_close_to_tell": 2}, "on_each_pair's_order": {"agree": 2, "disagree": 0, "too_close_to_tell": 1}}, "HSE06-D3(BJ) against r²SCAN+rVV10": {"on_each_member's_sign": {"agree": 3, "disagree": 0}, "on_each_pair's_order": {"agree": 2, "disagree": 0, "too_close_to_tell": 1}, "mean_difference": -0.12, "mean_absolute_difference_as_percent_of_the_mean_size": 28.8, "mean_absolute_difference_in_changes_between_members_as_percent_of_their_mean_size": 57.1}, "rev-vdW-DF2 against r²SCAN+rVV10": {"on_each_member's_sign": {"agree": 3, "disagree": 0}, "on_each_pair's_order": {"agree": 2, "disagree": 0, "too_close_to_tell": 1}, "mean_difference": 0.0433, "mean_absolute_difference_as_percent_of_the_mean_size": 10.4, "mean_absolute_difference_in_changes_between_members_as_percent_of_their_mean_size": 28.6}, "ωB97M-V against r²SCAN+rVV10": {"on_each_member's_sign": {"agree": 2, "disagree": 0}, "on_each_pair's_order": {"agree": 1, "disagree": 0}, "mean_difference": -0.045, "mean_absolute_difference_as_percent_of_the_mean_size": 10.8, "mean_absolute_difference_in_changes_between_members_as_percent_of_their_mean_size": 14.3}, "RPBE against r²SCAN+rVV10": {"on_each_member's_sign": {"agree": 0, "disagree": 1, "too_close_to_tell": 2}, "on_each_pair's_order": {"agree": 2, "disagree": 0, "too_close_to_tell": 1}, "mean_difference": 0.443, "mean_absolute_difference_as_percent_of_the_mean_size": 106.4, "mean_absolute_difference_in_changes_between_members_as_percent_of_their_mean_size": 42.9}, "CCSD(T) on a cluster against r²SCAN+rVV10": {"on_each_member's_sign": {"agree": 2, "disagree": 0}, "on_each_pair's_order": {"agree": 0, "disagree": 0, "too_close_to_tell": 1}, "mean_difference": 0.06, "mean_absolute_difference_as_percent_of_the_mean_size": 13.8, "mean_absolute_difference_in_changes_between_members_as_percent_of_their_mean_size": 133.3}}}, {"quantity": "the reaction energy, in eV", "methods_and_checks": [{"for": ["at the two atoms of one dimer (bare Ge and bare Ge)"], "about": "Plane-wave PAW DFT on slabs in the DFT code, with no zero-point terms. A learned potential proposed the structures, r²SCAN+rVV10 converged them, and any other method is a single point on those. This sort of step missed our check against measurements. Against 3 measured activation energies of hydrides' and HCl's sticking on Si(001) and Ge(001), with zero-point terms added and the lowest of our mechanisms for each, r²SCAN+rVV10 was off by 0.33 eV on average (98% of their mean size), and too low in each. On the same structures the error was 0.26 eV (77%) in HSE06-D3(BJ), 0.21 eV (62%) in rev-vdW-DF2, 0.19 eV (57%) in RPBE. An apparent activation energy of sticking is only a rough measure of the saddle's energy from the gas. RPBE has no dispersion term, so can put a state that dispersion binds, as it does a large adsorbed molecule, far too high. The methods' agreement is therefore also counted without it."}, {"for": ["at the two atoms of one dimer (bare Si and bare Ge)", "at the two atoms of one dimer (bare Si and bare Si)"], "about": "Plane-wave PAW DFT on slabs in the DFT code, with no zero-point terms. A learned potential proposed the structures, r²SCAN+rVV10 converged them, and any other method is a single point on those. This sort of step missed our check against measurements. Against 3 measured activation energies of hydrides' and HCl's sticking on Si(001) and Ge(001), with zero-point terms added and the lowest of our mechanisms for each, r²SCAN+rVV10 was off by 0.33 eV on average (98% of their mean size), and too low in each. On the same structures the error was 0.26 eV (77%) in HSE06-D3(BJ), 0.21 eV (62%) in rev-vdW-DF2, 0.19 eV (57%) in RPBE. An apparent activation energy of sticking is only a rough measure of the saddle's energy from the gas. RPBE has no dispersion term, so can put a state that dispersion binds, as it does a large adsorbed molecule, far too high. The methods' agreement is therefore also counted without it. A value “on a cluster” is a hybrid's on the slab, corrected to the named method on a cluster that is cut from it, and so isn't independent of that hybrid's."}], "members": [{"member": "at the two atoms of one dimer (bare Ge and bare Ge)", "r²SCAN+rVV10": -1.88, "HSE06-D3(BJ)": -2.0, "rev-vdW-DF2": -1.56, "RPBE": -1.09, "ωB97M-V": -1.99}, {"member": "at the two atoms of one dimer (bare Si and bare Ge)", "r²SCAN+rVV10": -2.18, "CCSD(T) on a cluster": -2.27, "HSE06-D3(BJ)": -2.29, "rev-vdW-DF2": -1.91, "RPBE": -1.45, "ωB97M-V": -2.3}, {"member": "at the two atoms of one dimer (bare Si and bare Si)", "r²SCAN+rVV10": -2.44, "CCSD(T) on a cluster": -2.43, "HSE06-D3(BJ)": -2.55, "rev-vdW-DF2": -2.23, "RPBE": -1.78, "ωB97M-V on a cluster": -2.48}], "agreement": {"margin": 0.03, "all methods but RPBE and CCSD(T) on a cluster and ωB97M-V on a cluster": {"on_each_member's_sign": {"agree": 3, "disagree": 0}, "on_each_pair's_order": {"agree": 3, "disagree": 0}}, "all methods": {"on_each_member's_sign": {"agree": 3, "disagree": 0}, "on_each_pair's_order": {"agree": 3, "disagree": 0}}, "HSE06-D3(BJ) against r²SCAN+rVV10": {"on_each_member's_sign": {"agree": 3, "disagree": 0}, "on_each_pair's_order": {"agree": 3, "disagree": 0}, "mean_difference": -0.113, "mean_absolute_difference_as_percent_of_the_mean_size": 5.2, "mean_absolute_difference_in_changes_between_members_as_percent_of_their_mean_size": 1.8}, "rev-vdW-DF2 against r²SCAN+rVV10": {"on_each_member's_sign": {"agree": 3, "disagree": 0}, "on_each_pair's_order": {"agree": 3, "disagree": 0}, "mean_difference": 0.267, "mean_absolute_difference_as_percent_of_the_mean_size": 12.3, "mean_absolute_difference_in_changes_between_members_as_percent_of_their_mean_size": 19.6}, "ωB97M-V against r²SCAN+rVV10": {"on_each_member's_sign": {"agree": 2, "disagree": 0}, "on_each_pair's_order": {"agree": 1, "disagree": 0}, "mean_difference": -0.115, "mean_absolute_difference_as_percent_of_the_mean_size": 5.7, "mean_absolute_difference_in_changes_between_members_as_percent_of_their_mean_size": 3.3}, "RPBE against r²SCAN+rVV10": {"on_each_member's_sign": {"agree": 3, "disagree": 0}, "on_each_pair's_order": {"agree": 3, "disagree": 0}, "mean_difference": 0.727, "mean_absolute_difference_as_percent_of_the_mean_size": 33.5, "mean_absolute_difference_in_changes_between_members_as_percent_of_their_mean_size": 23.2}, "CCSD(T) on a cluster against r²SCAN+rVV10": {"on_each_member's_sign": {"agree": 2, "disagree": 0}, "on_each_pair's_order": {"agree": 1, "disagree": 0}, "mean_difference": -0.04, "mean_absolute_difference_as_percent_of_the_mean_size": 2.2, "mean_absolute_difference_in_changes_between_members_as_percent_of_their_mean_size": 38.5}}}]}